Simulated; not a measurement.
{"property": "core-level binding energies and their shifts (XPS)", "surface": "bare Ir(111)", "species": "SiH2Cl2 (dichlorosilane), after a reaction on the surface. It is split into Cl2Si (bonded to the surface's Ir) and 2 × H (bonded to the surface's Ir). Within the adsorbate 2 Si–H bonds opened.", "structure_from": "r²SCAN+rVV10 in our DFT code relaxed it, after a search with a learned potential. That search was for the whole adsorbate and met this product on the way, so other products may lie lower, and the barrier to it wasn't calculated. In that functional it lies at -3.19 eV from the clean slab and the free adsorbate.", "series": ["Core levels of the products of the adsorption of the chlorosilanes on bare Ir(111), changing the number of Cl", "Core levels of the products of the adsorption of the disubstituted silanes, SiH2X2, on bare Ir(111), changing the group X", "Core levels of the products of the adsorption of SiH2Cl2 on the close-packed faces of bare metals, changing the metal"], "slab": "The slab was cut from the bulk crystal, with 4 atomic layers. The lowest 2 are held at the bulk's places. Here its cell has 64 Ir, Si, 2 H and 2 Cl in all, on 1.02 nm², which makes 0.98 of the added species per nm².", "definition": "A binding energy is the energy that takes one electron out of that atom's core shell, with the other electrons relaxed and the nuclei held, as in the main line of an X-ray photoelectron spectrum (XPS). It counts from the Fermi level. For a shift from a gas, the clean face's work function is added. A shift is this line less the other, so that a positive one is a higher binding energy. Its initial-state part is the change in the depth of the shell's Kohn–Sham level without a hole, and its final-state part is the rest, which is negative where the hole is better screened. Satellites, multiplets and vibrations are left out.", "method": "Plane-wave PAW DFT in VASP 6.6.1, in r²SCAN, RPBE and PBEsol, all on that one structure, with a cutoff of 450 eV, real-space projectors, Gaussian smearing of 0.15 eV, a shifted 3×3 mesh, and the Coulomb kernel cut off across the vacuum. The PAW files are Ir, Si_GW, H and Cl_GW. Each energy is the difference of two self-consistent total energies, with and without the hole (ΔSCF). The hole is spherical and has no spin, and the rest of the core is frozen. The runs have no spin. The electron goes to the Fermi level. Our own classical correction, for a charge and its mirror image with the calculated dipole, takes out the repulsion of the hole's periodic images. Charges are Bader's, from critic2, and count the hole's own. They're only a rough guide to a shift, since a hole makes its atom's basin swell, and the border between two atoms of one element moves easily. So a species' gain of Bader electrons overstates what the hole draws from the slab, most of all where its atom is bonded to the surface. A bond here is a distance within about 0.4 Å of the sum of two covalent radii. For H that is 0.3 Å, so a line's fragment may be named without an H that bridges to the surface.", "scale": "The calculation gives only differences, so each functional is made to match one measured line of each element, which no shift depends on: Si 2p3/2 at 107.1 eV in SiH4 gas (our estimate from the 107.3 eV that Ozaki et al., 2016 give for Si 2p, which we take for the doublet's centre); Cl 2p3/2 at 207.39 eV in HCl gas (as given by Beach, 1985); Ir 4f7/2 at 60.8 eV from the Fermi level in iridium (as given by the X-Ray Data Booklet).", "known_errors": "Our lab check was on faces of metals, clean and with atoms or small molecules. r²SCAN missed 19 measured shifts of the substrate's own top atoms by 0.07 eV on average, or 20% of their mean size (RPBE by 0.06 eV and PBEsol by 0.06 eV), and by 0.1 at most, and had the right sign in 15 of the 15 of 0.2 eV or more. It missed 34 binding energies by 0.20 eV on average, or 0.05% (RPBE by 0.26 eV and PBEsol by 0.27 eV), and by 0.7 at most. In a change of those from one species or surface to another it missed by 0.29 eV, or 23% of the changes' mean size. That met our own marks. It had no case like this one, with such a species on this sort of substrate, so these values' errors may be larger. On the molecules by which we chose the PAW files, r²SCAN's shifts differed on average from those of all-electron PySCF, whose whole core relaxes, by 0.18 eV for Si (7%; 6 molecules; 0.11 eV in the final-state part alone) and 0.09 eV for Cl (3%; 7 molecules; 0.03 eV in the final-state part alone). No all-electron calculation has tested the frozen core of Ir. In tests on Al, Cu or Ru, a line moved by 0.02 eV on average and 0.07 at most with the holes twice as far apart, at the same coverage (6 holes, in PBEsol); by 0.01 eV on average and 0.02 at most with a finer k-mesh (6 holes, in PBEsol); by 0.04 eV on average and 0.14 at most with a cutoff of 600 eV and exact projectors (6 holes, in r²SCAN). At the top of a tall species the holes' distance moved one by 0.11 eV. No thicker slab of a metal was tested. No shift of a surface species from a free molecule was checked against measurements, and such a one also has the error of the face's vacuum level. The lines are for this coverage, and include the field of the species in the other cells. In three PBEsol tests outside metals, a quarter of the coverage moved a line by 0.14 to 0.37 eV, or 14 to 27% of the species' change to the vacuum level. A line also depends on its structure: bonds 0.02 Å shorter moved one molecule's Hf 4f by 0.22 eV.", "substrate": {"about": "Its own lines are of a hole in a supercell of 64 atoms of the bulk crystal, at the slab's calculated lattice. The scales' crystals have lattices of their own, so even a pure metal's line can differ a little from the one that sets its scale.", "binding_energy_eV": {"Ir 4f7/2": {"r²SCAN": 60.81, "RPBE": 60.81, "PBEsol": 60.81}}, "clean_face's_work_function_eV": {"r²SCAN": 5.56, "RPBE": 5.35, "PBEsol": 5.64}, "work_function_with_the_species_in_r²SCAN_eV": 5.33}, "lines": [{"line": "Si 2p3/2", "atom": "Si1", "which_is": "Si in Cl2Si, bonded to 2 Cl, and to 3 Ir of the surface", "atoms_like_it_with_itself": 1, "bond_lengths_ang": {"Cl": [2.04, 2.14], "surface Ir": [2.29, 2.29, 2.91]}, "height_over_the_clean_face's_outermost_heavy_atom_ang": 1.9, "binding_energy_eV": {"r²SCAN": 100.67, "RPBE": 100.64, "PBEsol": 100.69}, "shifts": [{"from": "free SiH2Cl2's Si bonded to 2 H and 2 Cl", "eV": {"r²SCAN": -2.61, "RPBE": -2.7, "PBEsol": -2.4}, "initial-state_part_in_r²SCAN_eV": 0.75, "final-state_part_in_r²SCAN_eV": -3.36}], "in_r²SCAN": {"bader_charge_without_and_with_the_hole_e": [2.25, 1.1], "species'_gain_of_bader_electrons_with_the_hole": 1.71, "correction_for_the_hole's_images_already_included_eV": -0.01}}, {"line": "Cl 2p3/2", "atom": "Cl2", "which_is": "Cl in Cl2Si, bonded to Si, and to Ir of the surface", "atoms_like_it_with_itself": 1, "bond_lengths_ang": {"Si": [2.14], "surface Ir": [2.65]}, "height_over_the_clean_face's_outermost_heavy_atom_ang": 2.7, "binding_energy_eV": {"r²SCAN": 198.83, "RPBE": 198.85, "PBEsol": 198.85}, "shifts": [{"from": "free SiH2Cl2's Cl bonded to Si", "eV": {"r²SCAN": -2.06, "RPBE": -2.18, "PBEsol": -1.96}, "initial-state_part_in_r²SCAN_eV": 1.09, "final-state_part_in_r²SCAN_eV": -3.15}], "in_r²SCAN": {"bader_charge_without_and_with_the_hole_e": [-0.66, -0.07], "species'_gain_of_bader_electrons_with_the_hole": 0.7, "correction_for_the_hole's_images_already_included_eV": -0.03}}, {"line": "Cl 2p3/2", "atom": "Cl3", "which_is": "Cl in Cl2Si, bonded to Si", "atoms_like_it_with_itself": 1, "bond_lengths_ang": {"Si": [2.04]}, "height_over_the_clean_face's_outermost_heavy_atom_ang": 3.6, "binding_energy_eV": {"r²SCAN": 199.07, "RPBE": 199.09, "PBEsol": 199.05}, "shifts": [{"from": "free SiH2Cl2's Cl bonded to Si", "eV": {"r²SCAN": -1.82, "RPBE": -1.94, "PBEsol": -1.76}, "initial-state_part_in_r²SCAN_eV": 0.6, "final-state_part_in_r²SCAN_eV": -2.42}], "in_r²SCAN": {"bader_charge_without_and_with_the_hole_e": [-0.73, -0.05], "species'_gain_of_bader_electrons_with_the_hole": 0.78, "correction_for_the_hole's_images_already_included_eV": -0.1}}, {"line": "Ir 4f7/2", "atom": "Ir4", "which_is": "surface Ir bonded to H and 9 Ir, and to Si of the species", "atoms_like_it_with_itself": 2, "bond_lengths_ang": {"H": [1.69], "Ir": "2.70 to 2.81", "species Si": [2.29]}, "height_over_the_clean_face's_outermost_heavy_atom_ang": 0.1, "binding_energy_eV": {"r²SCAN": 60.62, "RPBE": 60.61, "PBEsol": 60.59}, "shifts": [{"from": "the substrate's own line", "eV": {"r²SCAN": -0.19, "RPBE": -0.2, "PBEsol": -0.22}, "initial-state_part_in_r²SCAN_eV": -0.43, "final-state_part_in_r²SCAN_eV": 0.24}], "in_r²SCAN": {"bader_charge_without_and_with_the_hole_e": [-0.5, -0.6], "correction_for_the_hole's_images_already_included_eV": 0.0}}, {"line": "Ir 4f7/2", "atom": "Ir5", "which_is": "surface Ir bonded to H and 9 Ir", "atoms_like_it_with_itself": 2, "bond_lengths_ang": {"H": [1.87], "Ir": "2.63 to 2.76"}, "height_over_the_clean_face's_outermost_heavy_atom_ang": 0.0, "binding_energy_eV": {"r²SCAN": 60.37, "RPBE": 60.38, "PBEsol": 60.38}, "shifts": [{"from": "the substrate's own line", "eV": {"r²SCAN": -0.44, "RPBE": -0.43, "PBEsol": -0.43}, "initial-state_part_in_r²SCAN_eV": -0.46, "final-state_part_in_r²SCAN_eV": 0.02}], "in_r²SCAN": {"bader_charge_without_and_with_the_hole_e": [-0.05, -0.2], "correction_for_the_hole's_images_already_included_eV": 0.0}}, {"line": "Ir 4f7/2", "atom": "Ir6", "which_is": "surface Ir bonded to 9 Ir, and to Cl and Si of the species", "atoms_like_it_with_itself": 1, "bond_lengths_ang": {"Ir": "2.68 to 2.80", "species Cl": [2.65], "species Si": [2.91]}, "height_over_the_clean_face's_outermost_heavy_atom_ang": 0.0, "binding_energy_eV": {"r²SCAN": 60.45, "RPBE": 60.45, "PBEsol": 60.47}, "shifts": [{"from": "the substrate's own line", "eV": {"r²SCAN": -0.36, "RPBE": -0.36, "PBEsol": -0.34}, "initial-state_part_in_r²SCAN_eV": -0.34, "final-state_part_in_r²SCAN_eV": -0.02}], "in_r²SCAN": {"bader_charge_without_and_with_the_hole_e": [0.03, -0.13], "correction_for_the_hole's_images_already_included_eV": 0.0}}], "agreement_of_the_functionals": {"shifts_whose_sign_they_agree_on": 6, "shifts_whose_sign_they_disagree_on": 0, "their_mean_span": "0.13 eV, or 10% of the shifts' mean size"}, "clean_face's_top_atoms'_binding_energies_in_r²SCAN_eV": ["Ir bonded to 9 Ir, 0.0 Å deep: 60.34", "Ir bonded to 12 Ir, 2.2 Å deep: 60.96"], "structure": {"about": "In Å, with z along the outward normal. The atoms with lines are numbered, and the rest of the species and the slab's nearest atoms follow.", "cell_ang": [[10.844, 0.0, 0.0], [-5.422, 9.391, 0.0], [0.0, 0.0, 21.0]], "atoms": ["Si1 0.00 0.00 0.00", "Cl2 -1.74 -1.00 0.74", "Cl3 0.98 0.58 1.69", "Ir4 -0.51 1.32 -1.80", "Ir5 -3.20 5.93 -1.92", "Ir6 -1.91 -1.10 -1.90", "H -1.14 2.44 -0.69", "H -3.89 7.15 -0.69", "Ir 0.89 -1.11 -1.80", "Ir -1.88 3.65 -1.93", "Ir -3.21 4.40 -4.12", "Ir -3.19 -0.30 -4.11", "Ir -4.58 -1.08 -1.96", "Ir -3.22 -3.44 -1.97", "Ir -1.85 -2.63 -4.11", "Ir -1.86 6.75 -4.13", "Ir 0.88 3.64 -1.96", "Ir -0.49 5.97 -1.96", "Ir -4.59 3.61 -1.96", "Ir -4.57 6.75 -4.12", "Ir -0.50 -0.29 -4.09", "Ir -3.27 1.28 -1.97", "Ir -0.53 -3.46 -1.97", "Ir -1.82 8.32 -1.96", "Ir 2.24 1.29 -1.95", "Ir -1.86 2.05 -4.12", "Ir 0.84 2.04 -4.12"]}, "run_times": ["the ground state of a slab in VASP, in PBEsol and then RPBE and then r²SCAN (69 atoms): 2,393 s on 16 vCPUs (AMD EPYC).", "a core hole of a slab in VASP, in PBEsol and then RPBE and then r²SCAN, 6 runs (69 atoms): 1,555 to 2,360 s each on 16 vCPUs (AMD EPYC, Intel Xeon)."]}